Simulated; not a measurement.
{"formula": "Rh6CuAl5", "space_group": "Cmmm", "property": "optical response and colour of a metal", "method": {"name": "r²SCAN", "program": "dft", "known_error": "In our tests on 21 metals, its reflectance near 633 nm missed the measured one by 4 percentage points in the median, but by 19 to 28 in copper, TiN and AuAl₂, and in an earlier test by 38 in VN."}, "notes": ["The spectrum is that of independent particles, without local fields or spin–orbit coupling. The free electrons' damping isn't calculated, but taken as 0.1 eV. The transitions between bands are smeared by 0.1 eV, and their lifetimes, which would smooth peaks and dips, are left out.", "A reflectance is a flat surface's at normal incidence, and the colour is that of its mirror reflection in daylight. They and ε are means over polarisations. The film is free-standing and has that mean ε, and the sunlight is AM1.5G. The sphere is far smaller than the wavelength, and a value for a range is a mean over photon energy.", "The lowest plasmon is taken as the first energy at which ε₁ rises through zero with an ε₂ under 2, or under 5 if that zero is sharp. The strongest peak of energy loss can lie far higher. Over 8 eV ε₁ often grazes zero, so the plasmon can be many eV wide, and another zero could have counted. Its energy hasn't been tested against measurement."], "values": {"unscreened_plasma_energy_of_free_electrons_eV": 4.36, "least_unscreened_plasma_energy_over_polarisations_eV": 4.09, "polarisation_of_plasmon_and_onset": "none, as they are those of the mean ε", "lowest_plasmon_eV": 19.89, "interband_onset_eV": null, "reflectance_percent": {"450 nm": 51, "550 nm": 50, "633 nm": 52, "650 nm": 53}, "permittivity_at_633_nm": {"ε1": 0.85, "ε2": 19}, "interband_ε2": {"0.5 eV": 39, "0.75 eV": 25, "1 eV": 22, "1.25 eV": 21, "1.5 eV": 22, "2 eV": 19, "3 eV": 12, "5 eV": 4.6}, "colour_CIELAB": {"L*": 77, "a*": 1, "b*": 0, "C*": 1}, "sunlight_absorbed_by_an_opaque_piece_percent": 45, "daylight_through_a_10_nm_film_percent": 26, "width_of_hyperbolic_range_eV": 0.0, "absorption_of_a_small_sphere_in_water_um2_per_um3": {"400 to 700 nm": 16, "700 to 1350 nm": 6.0}, "mean_interband_ε2_from_800_to_2500_nm": 24}, "structure": {"cell": {"a": 4.198, "b": 12.592, "c": 5.942}, "sites": [["Rh", "4k", 0, 0, 0.254], ["Rh", "8n", 0, 0.3317, 0.2501], ["Cu", "2b", 0.5, 0, 0], ["Al", "2c", 0.5, 0, 0.5], ["Al", "4i", 0, 0.163, 0], ["Al", "4j", 0, 0.1672, 0.5]], "relaxed_in": "r²SCAN", "starting_structure": "a guess, made by putting other elements into another crystal's structure, and relaxing or resizing it with learned potentials"}, "ground_state": {"method": "r²SCAN", "program": "dft", "energy_above_hull_meV_per_atom": 0, "magnetic_order": "none"}, "notes_on_the_results": {"notes": ["The free electrons' plasma energy is 4.36 eV (4.5 along a, 4.1 along b and 4.4 along c). The mean ε₁ first rises through zero at 1.11 eV, but with an ε₂ of 23 that is too damped to count as a plasmon. The lowest zero that is sharp, or has little loss, is the plasmon at 19.89 eV.", "Up to 8 eV, the mean ε₂ of the transitions between bands has a local peak of 8.6 at 6.6 eV. It is already over 1 at 0.3 eV, the lowest energy that is looked at, so no onset is given. A clear window, in which it stays under 1 just above the plasmon, is looked for only where the plasmon lies under 5 eV.", "Between 0.5 and 5 eV, a small sphere of it in water absorbs with its most prominent peak at 4.72 eV, where its cross-section for each volume is 67 μm² per μm³ and ε is −0.01 + 5.1i. The sphere's plasmon needs ε₁ near −3.5 and a small ε₂.", "From 2.34 eV to 2.64 eV, ε₁ is negative for one polarisation and positive for another, and that is the widest of several such stretches. But to count as hyperbolic it has to be larger in size than ε₂ in both, and no such range is 0.05 eV wide. Within that stretch it comes nearest at 2.57 eV, where ε is −0.66 + 16i along a, −0.36 + 16i along b and 0.73 + 16i along c."]}, "run_times": {"this_property": ["r²SCAN single point with independent-particle optics (12 atoms, 384 k-points, 149 bands, k·p interpolation between the k-points): 2.8 min on 4 vCPUs (AMD EPYC)."]}}